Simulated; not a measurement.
{"property": "binding of a point defect to a dislocation", "host": "InP", "host_structure": "zinc-blende", "dislocation": "30° Shockley partial", "burgers_vector": "1/6⟨112⟩, 2.41 Å long", "line": "⟨110⟩", "glide_plane": "{111}", "core": "P core", "form": "glide set, with its core atoms paired along the line", "defect": "Bi in place of P", "series": ["Substitutes for P, and its vacancy, at the 30° Shockley partial (P core) in InP, by defect", "Bi in place of P at the dislocations of InP, by dislocation"], "definition": "The defect's energy in the perfect crystal less that at its best place found at the core, each over the same cell without it, so that a positive value means attraction. The defect is defined by the atoms added and removed, and may take any shape. The main value has the Fermi level at the middle of each method's own gap, and on each side the charge that HSE06 makes stable there, among those found. The cores' own bands keep their filling.", "cell": "A periodic cell of 576 atoms, 16.7 Å long along the line, has two straight dislocations of opposite sign, joined by a ribbon of intrinsic stacking fault. Each lies 20 Å from the nearest other, and the cell was strained to cancel its mean stress, except along the line. The two cores are chemically unlike, and can carry opposite charges, which shifts each one's electrostatic potential. One dislocation takes the defect.", "method": "Plane-wave PAW DFT in our DFT code, at 0 K, with no vibrations or spin–orbit coupling. Every run has a cutoff of 330 eV (the middle of its fade, and below the program's default for many elements) and Gaussian smearing of 0.01 eV. r²SCAN relaxed the structures, at its own lattice. The values in HSE06 and a dielectric-dependent r²SCAN hybrid (10.3% exact exchange, which is 1/ε∞ in r²SCAN) are single points on those. Each supercell's energy follows our DFT code's search for lower electronic states, magnetic ones included. The reference is a perfect supercell of 576 atoms with the same length along the line. Forces are under 0.02 eV/Å, at the k-point (¼, ¼, ¼). Charged cells have Kumagai and Oba's correction, with r²SCAN's static permittivity (a mean of 12.7), and the two cells are aligned by the potential at the atoms farthest from the cores. A charge counts only where our own test finds its carriers bound to the defect, and not spread through the cell or along a core. A carrier that only a hybrid's own relaxation would trap is missed.", "search": "At the core the learned potential PET-MAD made 64 relaxations, from unlike sites and from random leaps. At each charge of the main search another learned potential relaxed 44 starts. DFT relaxed 16 structures: the lowest of those and some sites picked for their strain or bonding, and at other charges its own lowest and some with a bond opened. The perfect crystal was searched likewise, with 3 in DFT.", "known_errors": "This kind of calculation missed its small check against measurements. In Si, r²SCAN binds neutral O 44% and neutral B 90% more strongly than measured, and neutral Au 53% more weakly, though measurements average over sites. A weaker check of sites, mostly against images of nitride alloys, passed with 9 of 10: in eight cases in GaN, AlN and diamond (four from one experiment) r²SCAN puts the solute on the observed side of the core, as its size alone would, and in GaN it picks the dislocation that gathers more Al, but not the one that gathers more Mg. Binding energies in other hosts, and the charge levels, are unchecked. In 15 repeats, a cell with 1.8 times the atoms changed r²SCAN's binding by 0.025 eV (3%) on average, and by up to 0.08 eV (20%) for a charged dopant in GaAs. In 5, a longer line changed it by 0.016 eV (1%) on average. In 29 random cases, two searches from different seeds, one twice as wide and neither with exchanges of atoms, gave main values within 0.05 eV in 25. For a vacancy and an interstitial in SiC they differed by 0.6 and 0.7 eV (19 and 66%). In 6 cases the energy at some charge differed by over 0.1 eV, so the other charges and the levels are less sure. On 67 bindings in 14 semiconductors, r²SCAN in VASP differed by 0.024 eV (2%) on average, and at most by 0.18 eV (43%), for Cu in InP. That leaves out five in which VASP ended in another spin state, and those in which it gave no value. In 58 tests of r²SCAN, PBEsol and RPBE on small cells, these settings gave forces within 0.5% of those at 600 eV with the default cores.", "charge": {"at_the_core": 0, "in_the_perfect_crystal": 0}, "binding_energy_eV": {"r²SCAN": 0.35, "HSE06": 0.36, "dielectric-dependent r²SCAN hybrid": 0.36}, "by_charge": {"+2": {"r²SCAN at the core": "changes the other dislocation's bonds, probably by passing carriers to it", "r²SCAN in the perfect crystal": "leaves holes in a band"}, "0": {"r²SCAN at the core": "4 In at 2.83–2.85 Å, 0.0 μB", "r²SCAN in the perfect crystal": "4 In at 2.80 Å, 0.0 μB", "binding_eV": {"r²SCAN": 0.35, "HSE06": 0.36}}, "−2": {"r²SCAN at the core": "1 P + 3 In at 2.72–2.90 Å, 0.0 μB", "r²SCAN in the perfect crystal": "leaves electrons in a band"}}, "charge_levels": {"about": "Transitions between the charges that count, in eV above the perfect crystal's valence edge, so with no shallow, hydrogen-like ones. HSE06 has only the charges that r²SCAN makes stable in or near its gap, at the core or in the crystal. The core's are given only within the window in which the clean core stays neutral, as judged by the clean array's bands and by opening a bond to trap two carriers.", "r²SCAN": {"crystal's_gap": 1.03, "in_the_perfect_crystal": "none found", "window": [0.49, 0.99], "at_the_core": {"0/−2": 0.94}, "binding_eV_with_the_Fermi_level_at_the_window's_ends": [0.35]}, "HSE06": {"crystal's_gap": 1.36, "in_the_perfect_crystal": "none found", "window": [0.55, 1.29], "at_the_core": {"0/−2": 1.25}, "binding_eV_with_the_Fermi_level_at_the_window's_ends": [0.36]}}, "by_place": {"about": "r²SCAN's binding at each unlike place that it relaxed, with the charge 0 there and in the perfect crystal. It leaves out 1 where the defect didn't hold that charge or the other dislocation changed, which may be lower.", "columns": ["x from the core's middle (Å)", "y", "the clean site's volume (% over the crystal's)", "nearest atoms", "binding (eV)"], "rows": [[-2.0, 3.0, 5.9, "4 In at 2.83–2.85 Å", 0.35], [-3.4, -0.4, 5.1, "4 In at 2.83–2.86 Å", 0.34], [-0.2, -0.5, -3.5, "1 P + 3 In at 2.67–2.89 Å", 0.31], [1.6, 3.0, 4.6, "4 In at 2.79–2.89 Å", 0.31], [10.1, 9.9, 0.0, "4 In at 2.80 Å", 0.0, "between the dislocations"], [1.1, -4.0, -5.0, "4 In at 2.77–2.79 Å", -0.36]]}, "structures_in_r²SCAN": {"about": "Of the main states. Atoms are given in Å from the guest, with z along the line, and at the core y normal to {111}. The crystal's nearest neighbours are 2.56 Å apart. A Löwdin charge depends on its basis, and suits only a comparison of the two places.", "clean_core": {"period_ang": 8.35, "in_8.35_ang_of_line": {"rings_of_3_4_5_or_7_atoms": {"5": 3}, "atoms_without_their_four_usual_neighbours": {"P bonded to 3 In and 1 P": 2}}, "shortest_and_longest_bonds_ang": {"In–P": [2.51, 2.68], "P–P": [2.24, 2.24]}, "least_and_greatest_bond_angle_deg": [89, 127]}, "at_the_core": {"ang_from_the_core's_middle": 3.6, "side": "away from the extra half-plane (stretched)", "clean_site's_Voronoi_volume_percent_over_the_crystal's": 5.9, "clean_site's_neighbours": {"In": 4}, "nearest_atoms": "4 In at 2.83–2.85 Å", "ang_off_its_site": 0.07, "host_atoms_that_moved_over_0.3_bonds": 0, "Lowdin_charge_e": -0.05, "moment_added_to_the_cell_muB": 0.0, "atoms": ["Bi 0.00 0.00 0.00", "In -0.41 -2.72 -0.66", "In -1.43 0.97 2.25", "In -1.44 0.96 -2.26", "In 2.68 0.89 0.41", "P -1.49 -3.43 1.60", "P 3.77 0.00 -1.70", "P 2.44 3.44 0.34", "P -0.10 0.03 -4.23", "P -0.11 0.03 4.24", "P -1.29 3.50 -2.01", "P -3.81 0.05 2.05", "P -1.28 3.51 2.21", "P -3.84 0.07 -2.19", "P 1.81 -3.62 -1.82", "In 2.37 0.82 -3.80", "P 3.74 -0.02 2.60", "In -0.52 -2.49 3.80"]}, "in_the_perfect_crystal": {"nearest_atoms": "4 In at 2.80 Å", "ang_off_its_site": 0.01, "host_atoms_that_moved_over_0.3_bonds": 0, "Lowdin_charge_e": -0.04, "moment_added_to_the_cell_muB": 0.0, "relaxation_volume_from_the_cell's_pressure_ang3": 20.3, "atoms": ["Bi 0.00 0.00 0.00", "In -1.33 0.94 2.28", "In -1.33 0.94 -2.28", "In 2.64 0.94 0.00", "In -0.01 -2.80 0.00", "P 0.00 0.00 4.24", "P 0.00 0.00 -4.24", "P 3.68 0.00 2.12", "P 1.22 -3.47 2.12", "P 3.68 0.00 -2.13", "P 1.22 -3.47 -2.13", "P 2.45 3.48 0.00", "P -2.46 -3.47 0.00", "P -1.23 3.48 2.12", "P -1.23 3.48 -2.12", "P -3.69 0.00 2.12", "P -3.69 0.00 -2.12"]}}, "run_times": ["r²SCAN relaxation of the host alone in the dipole's cell, with a search for lower electronic states, in our DFT code (576 atoms): 53 s on one H100.", "a search of a defect's sites and shapes, with the learned potential PET-MAD, 2 runs (576 atoms): 111 to 142 s each on 16 vCPUs (Intel Xeon).", "r²SCAN relaxation of the defect in the dipole's cell, with a search for lower electronic states, in our DFT code, 16 runs (576 atoms): 49 to 409 s each on one H100.", "relaxations with a learned potential, and not DFT, 6 runs (576 atoms): 2 to 7 s each on one shared H100.", "r²SCAN relaxation of the host after the guest has left, in the dipole's cell, with a search for lower electronic states, in our DFT code (576 atoms): 90 s on one H100.", "HSE06 single point of the defect in the dipole's cell, with a search for lower electronic states, in our DFT code, 2 runs (576 atoms): 127 to 133 s each on one H100.", "HSE06 single point of the host alone in the dipole's cell, with a search for lower electronic states, in our DFT code (576 atoms): 116 s on one H100.", "r²SCAN relaxation of carriers that the clean core traps, in the dipole's cell, with a search for lower electronic states, in our DFT code, 2 runs (576 atoms): 64 to 370 s each on one H200.", "HSE06 single point of carriers that the clean core traps, in the dipole's cell, with a search for lower electronic states, in our DFT code (576 atoms): 123 s on one H100.", "dielectric-dependent r²SCAN hybrid single point of the defect in the dipole's cell, with a search for lower electronic states, in our DFT code (576 atoms): 160 s on one H100.", "dielectric-dependent r²SCAN hybrid single point of the host alone in the dipole's cell, with a search for lower electronic states, in our DFT code (576 atoms): 146 s on one H200.", "r²SCAN relaxation of the host alone in the perfect supercell, with a search for lower electronic states, in our DFT code (576 atoms): 46 s on one H100.", "r²SCAN relaxation of the defect in the perfect supercell, with a search for lower electronic states, in our DFT code, 3 runs (576 atoms): 51 to 72 s each on one H100.", "HSE06 single point of the defect in the perfect supercell, with a search for lower electronic states, in our DFT code (576 atoms): 121 s on one H100.", "HSE06 single point of the host alone in the perfect supercell, with a search for lower electronic states, in our DFT code (576 atoms): 111 s on one H200.", "dielectric-dependent r²SCAN hybrid single point of the defect in the perfect supercell, with a search for lower electronic states, in our DFT code (576 atoms): 164 s on one H100.", "dielectric-dependent r²SCAN hybrid single point of the host alone in the perfect supercell, with a search for lower electronic states, in our DFT code (576 atoms): 148 s on one H200."]}